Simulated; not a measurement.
{"formula": "SrAu2Al", "space_group": "Pnma", "property": "optical response and colour of a metal", "method": {"name": "r²SCAN", "program": "dft", "known_error": "In our tests on 21 metals, its reflectance near 633 nm missed the measured one by 4 percentage points in the median, but by 19 to 28 in copper, TiN and AuAl₂, and in an earlier test by 38 in VN."}, "notes": ["The spectrum is that of independent particles, without local fields or spin–orbit coupling. The free electrons' damping isn't calculated, but taken as 0.1 eV. The transitions between bands are smeared by 0.1 eV, and their lifetimes, which would smooth peaks and dips, are left out.", "A reflectance is a flat surface's at normal incidence, and the colour is that of its mirror reflection in daylight. They and ε are means over polarisations. The film is free-standing and has that mean ε, and the sunlight is AM1.5G. The sphere is far smaller than the wavelength, and a value for a range is a mean over photon energy.", "r²SCAN puts the filled d bands of Au too high, so any transitions from them begin too low, in a true metal by some tenths of an eV.", "The lowest plasmon is taken as the first energy at which ε₁ rises through zero with an ε₂ under 2, or under 5 if that zero is sharp. The strongest peak of energy loss can lie far higher. Over 8 eV ε₁ often grazes zero, so the plasmon can be many eV wide, and another zero could have counted. Its energy hasn't been tested against measurement."], "structure": {"cell": {"a": 7.8, "b": 7.064, "c": 6.467}, "sites": [["Sr", "4c", 0.0172, 0.25, 0.1536], ["Au", "8d", 0.1754, 0.0528, 0.5767], ["Al", "4c", 0.3628, 0.25, 0.8487]], "relaxed_in": "r²SCAN", "starting_structure": "a calculated one from the Alexandria database"}, "values": {"unscreened_plasma_energy_of_free_electrons_eV": 3.44, "least_unscreened_plasma_energy_over_polarisations_eV": 2.44, "polarisation_of_plasmon_and_onset": "along b", "lowest_plasmon_eV": 10.66, "interband_onset_eV": null, "reflectance_percent": {"450 nm": 56, "550 nm": 56, "633 nm": 61, "650 nm": 63}, "permittivity_at_633_nm": {"ε1": -6.2, "ε2": 16}, "interband_ε2": {"0.5 eV": 50, "0.75 eV": 50, "1 eV": 47, "1.25 eV": 32, "1.5 eV": 23, "2 eV": 15, "3 eV": 8.8, "5 eV": 5.1}, "plasmonic_quality_−ε1/ε2_at_633_nm": 0.4, "colour_CIELAB": {"L*": 80, "a*": 3, "b*": 1, "C*": 3}, "sunlight_absorbed_by_an_opaque_piece_percent": 38, "daylight_through_a_10_nm_film_percent": 31, "width_of_hyperbolic_range_eV": 0.0, "absorption_of_a_small_sphere_in_water_um2_per_um3": {"400 to 700 nm": 22, "700 to 1350 nm": 4.5}, "mean_interband_ε2_from_800_to_2500_nm": 40}, "ground_state": {"method": "r²SCAN", "program": "dft", "energy_above_hull_meV_per_atom": 45, "magnetic_order": "none"}, "notes_on_the_results": {"notes": ["The free electrons' plasma energy is 3.44 eV (2.4 along a, 4.4 along b and 3.2 along c). The plasmon is given for light polarised along b, where the crystal conducts best. That polarisation's ε₁ first rises through zero at 8.04 eV, but with an ε₂ of 2.4 that is too damped to count as a plasmon. With such a loss a zero counts only if its width is under a fifth of its energy, and this one's width is 7.63 eV. The lowest zero that is sharp, or has little loss, is the plasmon at 10.66 eV.", "For light polarised along b, the ε₂ of the transitions between bands is already over 1 at 0.3 eV, the lowest energy that is looked at, so no onset is given. A clear window, in which it stays under 1 just above the plasmon, is looked for only where the plasmon lies under 5 eV.", "At 633 nm, by axis, ε is −0.44 + 22i along a, −13 + 11i along b and −5.3 + 13i along c. Depending on the polarisation, it reflects 56% along a, 72% along b and 57% along c, a contrast of 16 points.", "The absorption of a small sphere of it in water has no strong, clear peak between 0.5 and 5 eV, but rises to 81 μm² per μm³ by 5 eV. The sphere's plasmon needs ε₁ near −3.5 and a small ε₂.", "From 0.51 eV to 1.93 eV, ε₁ is negative for one polarisation and positive for another, and that is the widest of several such stretches. But to count as hyperbolic it has to be larger in size than ε₂ in both, and no such range is 0.05 eV wide. Within that stretch it comes nearest at 0.63 eV, where ε is 10 + 34i along a, −20 + 66i along b and 9.6 + 46i along c.", "The remaining notes are on the crystal's structure and ground state.", "The crystal lies 45 meV per atom above another structure of this formula, one built by analogy with a form of SrAu₂Cd, in space group Pnma too but with its atoms arranged differently."]}, "run_times": {"this_property": ["r²SCAN single point with independent-particle optics (16 atoms, 160 k-points, 80-point k-mesh for the optics, 225 bands, k·p interpolation between the k-points): 3.7 min on 4 vCPUs (Intel Xeon)."]}}